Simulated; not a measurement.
{"material": "amorphous SiO₂/largely crystalline HfO₂ with an oxide layer of 75% Zr and 25% Lu", "family": "dipole layers between amorphous silica and largely crystalline hafnia", "design": {"dopant": "Zr", "codopant": "Lu", "share": 25}, "added_cations_1e14_per_cm2": {"Lu": 1.81, "Zr": 5.44}, "method": "Learned potentials made this structure. NEP89 quenched the two films, and PET-MAD relaxed them, and then, with every mass set to 25 u, melted the middle of the stack at 5000 K, held it at 3200 K for 4.5 ps, cooled it to 1400 K in 9 ps and then to 100 K, and relaxed it. r²SCAN at 500 eV (PAW, Γ point, dipole correction) then relaxed it for up to 12 steps, towards 0.12 eV/Å. Atoms tagged 0 stayed where the potentials put them, and those tagged 2 moved as one body. The undoped stacks' and crystalline oxides' values were calculated beforehand in the DFT code, with the same PAW files. A threshold shift is the vacuum step of a blank, which is the same stack with a layer of HfO₂, less this stack's.", "check_against_measurements": "This method missed its check: for six elements, differences between mean shifts were 0.32 V off, where 0.25 was allowed and predicting no change gives 0.44. That supports a large change's direction, and not its size. The other quantities are unchecked. No measured shift was compared for Lu. No measured shift was compared for Zr.", "limits": "There is no silicon channel, gate metal or fixed charge, and the layer was put at the interface by hand. The potentials have no explicit long-range electrostatics. PET-MAD's energies favour large dipoles more than r²SCAN's do, so it probably exaggerates differences between layers. The slab's free faces can set its gap. The melt's height is fixed by an assumed volume for each oxide, which the added thickness mostly repeats.", "note": "This is one small glass. Its step scatters from glass to glass by 0.6 to 1.2 V, depending on the layer, so only the mean of many is a prediction. A state's shares are as the DFT code divides it among the atoms, and another division would give other shares.", "zero_of_the_shifts": "The blank only adds HfO₂ to HfO₂, which should shift nothing, yet its vacuum step lies 0.26 ± 0.05 V from that of the stack with no layer, for an unknown cause. So the zero of these shifts is unsure by about that much, and those from the blank were mostly more negative than the measured ones. This layer's mean shift is negative from the blank and positive from the stack with no layer, so the calculation doesn't show which way it moves a threshold.", "threshold_shift_of_all_cells_V": {"mean": -0.093, "standard_error": 0.061, "cells": 127, "mean_from_the_stack_with_no_layer": 0.165}, "r2SCAN": {"vacuum_step_hafnia_less_silica_eV": -1.755, "slab_gap_eV": 4.074, "highest_filled_state_shares": {"O": 0.89, "Si": 0.03, "Hf": 0.01, "Zr": 0.01, "Lu": 0.08}, "lowest_empty_state_shares": {"O": 0.34, "Si": 0.01, "Hf": 0.07, "Zr": 0.57, "Lu": 0.01}, "threshold_shift_V": 0.254, "largest_force_left_eV_per_angstrom": 0.086, "dopants": {"Lu": {"effective_coordination_number": 4.75, "oxygen_bond_angstrom": 2.149, "share_of_its_oxygens_on_Si": 0.5, "share_of_its_oxygens_on_Hf": 0.4}, "Zr": {"effective_coordination_number": 4.69, "oxygen_bond_angstrom": 2.056, "share_of_its_oxygens_on_Si": 0.45, "share_of_its_oxygens_on_Hf": 0.41}}, "Si_O_Si_bridges": 41, "oxygens_on_one_Si": 14, "O_O_bonds": 0}, "structure_from_the_learned_potentials": {"cell_angstrom": [10.5, 10.5, 29.0], "elements": "O Si O O O O Si O O O Si O O O Si O O Si O Si O Si O O O Si O Si Si O Si Si O O O O Si O O O O O Si O O O O O Si Si Si Si O O O O O O O O Si O O Si Si Si O O Si O Si O O Hf O Hf Hf Hf Hf O Hf O Hf Hf O O Hf O Hf O Hf O Hf O O Hf O O O Hf O Hf O O O O O O O O O O Hf O O O O O O O O O O O Hf Hf Hf O Hf O O Hf O O O O Hf O Hf O Hf O O O O Zr O Lu Zr O Lu Zr O O O O O Zr O O O O Zr O Zr O O", "tags": "01010000100110100100010101110100001000111101111011010101101111101001001111221122122112121211222211111221222112212122211112221221111212111222212111111111111111111111111", "positions_angstrom": [[2.121, 7.28, 5.131], [6.854, 8.74, 9.817], [10.264, 1.556, 7.866], [4.488, 1.767, 16.881], [2.691, 8.242, 7.62], [8.355, 8.876, 6.685], [4.831, 10.38, 6.014], [0.05, 10.174, 5.905], [8.701, 4.232, 11.745], [6.27, 8.581, 8.253], [0.687, 0.964, 6.642], [0.909, 9.697, 11.047], [1.386, 2.438, 9.796], [10.127, 7.461, 5.502], [9.711, 1.534, 12.96], [0.096, 8.623, 7.918], [5.405, 4.219, 6.28], [5.893, 5.831, 9.969], [1.073, 3.748, 7.47], [0.381, 2.865, 8.625], [3.674, 9.359, 5.436], [8.33, 3.841, 10.206], [3.021, 3.514, 5.607], [8.4, 8.63, 10.401], [0.8, 4.905, 5.147], [4.48, 1.014, 15.401], [7.599, 2.379, 10.049], [5.849, 2.696, 13.345], [0.868, 6.426, 5.714], [7.177, 3.555, 13.66], [1.425, 3.586, 5.895], [3.498, 0.993, 8.237], [4.831, 1.484, 5.54], [4.603, 10.494, 7.607], [6.556, 10.311, 10.34], [6.742, 6.724, 6.523], [9.913, 8.779, 6.455], [4.023, 2.496, 7.839], [3.199, 0.429, 9.708], [10.478, 8.859, 15.694], [9.411, 5.086, 14.102], [7.314, 5.046, 9.862], [6.857, 8.356, 6.767], [2.538, 3.823, 11.579], [3.073, 5.874, 12.932], [9.665, 3.746, 9.303], [4.825, 5.18, 11.021], [1.055, 6.288, 7.333], [3.807, 4.639, 12.152], [7.146, 7.384, 14.249], [1.317, 7.613, 8.223], [7.122, 1.178, 11.031], [0.813, 2.128, 5.492], [4.591, 3.72, 13.225], [2.126, 0.716, 7.384], [3.328, 9.129, 11.666], [0.196, 2.477, 12.121], [6.137, 9.443, 5.771], [7.207, 6.111, 13.188], [1.515, 7.216, 9.764], [2.489, 10.335, 11.06], [2.412, 1.202, 11.941], [4.049, 5.493, 16.208], [5.452, 5.758, 6.894], [8.117, 4.772, 13.156], [3.242, 7.932, 6.102], [4.287, 6.706, 6.287], [6.099, 7.393, 10.421], [4.372, 2.923, 6.296], [5.309, 5.519, 8.5], [1.653, 2.501, 11.391], [3.006, 1.322, 14.888], [4.363, 2.042, 19.976], [7.539, 6.076, 17.554], [2.621, 3.357, 21.848], [4.371, 4.771, 22.334], [4.259, 5.667, 18.334], [9.738, 3.404, 19.707], [4.37, 10.018, 22.348], [6.125, 5.883, 22.054], [5.975, 8.341, 19.733], [9.62, 3.353, 21.852], [0.87, 4.768, 22.334], [2.659, 8.376, 19.619], [4.31, 4.527, 20.161], [2.62, 0.631, 22.052], [9.43, 8.123, 19.686], [4.37, 8.644, 23.819], [0.551, 0.66, 18.806], [7.867, 3.396, 23.807], [4.484, 0.559, 18.562], [5.989, 1.829, 11.977], [9.622, 2.102, 23.436], [2.62, 8.605, 21.864], [4.367, 3.399, 23.805], [0.872, 10.017, 22.348], [0.805, 2.127, 20.177], [8.495, 0.879, 11.968], [9.488, 6.57, 18.188], [0.888, 5.803, 18.308], [4.333, 7.156, 19.872], [7.873, 4.769, 22.338], [0.87, 6.203, 23.865], [7.837, 9.643, 20.196], [4.371, 0.96, 23.864], [6.118, 3.359, 21.85], [6.118, 8.606, 21.864], [0.87, 4.678, 20.146], [7.918, 4.194, 20.169], [0.871, 0.959, 23.866], [0.874, 3.397, 23.805], [0.482, 1.308, 16.742], [2.621, 7.35, 23.443], [5.635, 7.161, 17.589], [7.876, 6.203, 23.868], [9.62, 0.626, 22.056], [6.123, 0.631, 22.054], [0.819, 7.323, 19.759], [10.5, 3.922, 17.832], [6.488, 1.675, 18.774], [1.114, 9.823, 20.166], [9.622, 5.881, 22.05], [9.619, 8.602, 21.863], [4.371, 6.204, 23.863], [6.052, 3.343, 19.744], [7.869, 10.016, 22.35], [6.121, 2.107, 23.435], [8.276, 4.504, 16.608], [2.622, 3.054, 19.804], [7.574, 7.145, 19.49], [9.2, 1.627, 18.949], [2.622, 2.107, 23.434], [4.344, 9.761, 20.258], [2.62, 5.883, 22.049], [0.225, 7.611, 12.855], [9.663, 9.589, 18.334], [7.809, 0.235, 18.34], [7.871, 0.958, 23.869], [9.622, 7.349, 23.443], [0.871, 8.644, 23.819], [6.123, 7.352, 23.445], [2.589, 6.89, 18.026], [7.866, 8.643, 23.821], [6.05, 9.688, 18.239], [6.095, 4.704, 18.249], [4.299, 8.176, 16.16], [8.096, 0.29, 16.379], [2.09, 7.512, 11.699], [9.826, 0.205, 15.557], [10.23, 0.052, 13.429], [2.374, 2.447, 16.51], [9.641, 9.089, 11.94], [2.687, 7.642, 15.122], [8.304, 8.397, 13.598], [5.662, 7.706, 14.661], [3.32, 9.366, 17.946], [2.461, 1.4, 18.479], [9.952, 3.9, 15.764], [0.559, 5.983, 16.041], [4.809, 9.98, 15.668], [5.679, 1.662, 14.534], [7.994, 7.022, 15.662], [2.57, 5.664, 15.024], [9.462, 2.177, 14.44], [9.974, 7.258, 14.814], [2.67, 4.22, 18.13], [1.499, 3.854, 15.19]]}, "structure_after_r2SCAN": {"cell_angstrom": [10.5, 10.5, 29.0], "elements": "O Si O O O O Si O O O Si O O O Si O O Si O Si O Si O O O Si O Si Si O Si Si O O O O Si O O O O O Si O O O O O Si Si Si Si O O O O O O O O Si O O Si Si Si O O Si O Si O O Hf O Hf Hf Hf Hf O Hf O Hf Hf O O Hf O Hf O Hf O Hf O O Hf O O O Hf O Hf O O O O O O O O O O Hf O O O O O O O O O O O Hf Hf Hf O Hf O O Hf O O O O Hf O Hf O Hf O O O O Zr O Lu Zr O Lu Zr O O O O O Zr O O O O Zr O Zr O O", "tags": "01010000100110100100010101110100001000111101111011010101101111101001001111221122122112121211222211111221222112212122211112221221111212111222212111111111111111111111111", "positions_angstrom": [[2.121, 7.28, 5.131], [6.856, 8.739, 9.794], [10.264, 1.556, 7.866], [4.572, 1.592, 16.656], [2.691, 8.242, 7.62], [8.355, 8.876, 6.685], [4.831, 10.38, 6.014], [0.05, 10.174, 5.905], [8.603, 4.018, 11.668], [6.27, 8.581, 8.253], [0.687, 0.964, 6.642], [0.962, 9.685, 10.932], [1.4, 2.379, 9.751], [10.127, 7.461, 5.502], [9.733, 1.523, 12.791], [0.096, 8.623, 7.918], [5.405, 4.219, 6.28], [5.959, 5.832, 9.939], [1.073, 3.748, 7.47], [0.381, 2.865, 8.625], [3.674, 9.359, 5.436], [8.307, 3.806, 10.087], [3.021, 3.514, 5.607], [8.416, 8.606, 10.3], [0.8, 4.905, 5.147], [4.579, 0.84, 15.176], [7.573, 2.362, 9.812], [5.9, 2.663, 13.272], [0.868, 6.426, 5.714], [7.158, 3.576, 13.696], [1.425, 3.586, 5.895], [3.498, 0.993, 8.237], [4.831, 1.484, 5.54], [4.603, 10.494, 7.607], [6.564, 10.309, 10.302], [6.742, 6.724, 6.523], [9.913, 8.779, 6.455], [4.023, 2.496, 7.839], [3.259, 0.44, 9.712], [10.603, 8.75, 15.464], [9.482, 4.991, 13.923], [7.4, 5.1, 9.769], [6.857, 8.356, 6.767], [2.66, 3.751, 11.426], [3.131, 5.781, 12.815], [9.695, 3.768, 9.281], [4.976, 5.098, 11.014], [1.055, 6.288, 7.333], [3.897, 4.549, 12.07], [7.235, 7.334, 14.068], [1.317, 7.613, 8.223], [7.14, 1.216, 10.884], [0.813, 2.128, 5.492], [4.596, 3.642, 13.211], [2.126, 0.716, 7.384], [3.374, 9.118, 11.637], [0.259, 2.517, 12.066], [6.137, 9.443, 5.771], [7.328, 6.088, 12.98], [1.514, 7.201, 9.759], [2.525, 10.315, 11.028], [2.415, 1.162, 11.927], [4.182, 5.433, 15.981], [5.452, 5.758, 6.894], [8.134, 4.693, 13.055], [3.242, 7.932, 6.102], [4.287, 6.706, 6.287], [6.109, 7.391, 10.412], [4.372, 2.923, 6.296], [5.309, 5.519, 8.5], [1.708, 2.465, 11.331], [3.119, 1.173, 14.643], [4.461, 1.839, 19.723], [7.617, 5.911, 17.341], [2.721, 3.12, 21.593], [4.471, 4.535, 22.079], [4.356, 5.476, 18.113], [9.836, 3.186, 19.457], [4.471, 9.782, 22.092], [6.225, 5.647, 21.798], [6.06, 8.136, 19.47], [9.72, 3.117, 21.597], [0.971, 4.532, 22.079], [2.748, 8.165, 19.386], [4.395, 4.311, 19.911], [2.721, 0.395, 21.796], [9.528, 7.921, 19.448], [4.47, 8.408, 23.564], [0.642, 0.446, 18.559], [7.967, 3.159, 23.552], [4.58, 0.365, 18.312], [6.054, 1.952, 11.821], [9.722, 1.866, 23.181], [2.72, 8.368, 21.609], [4.468, 3.163, 23.55], [0.972, 9.78, 22.092], [0.9, 1.912, 19.918], [8.522, 0.942, 11.792], [9.581, 6.39, 17.958], [0.971, 5.615, 18.083], [4.419, 6.944, 19.653], [7.973, 4.532, 22.082], [0.971, 5.966, 23.61], [7.925, 9.427, 19.946], [4.472, 0.724, 23.609], [6.218, 3.122, 21.595], [6.219, 8.37, 21.609], [0.982, 4.455, 19.897], [8.018, 3.976, 19.911], [0.972, 0.722, 23.611], [0.974, 3.161, 23.55], [0.554, 1.11, 16.511], [2.721, 7.113, 23.188], [5.73, 7.001, 17.414], [7.977, 5.966, 23.612], [9.721, 0.389, 21.801], [6.223, 0.395, 21.798], [0.91, 7.109, 19.536], [10.599, 3.732, 17.594], [6.588, 1.481, 18.533], [1.209, 9.605, 19.917], [9.722, 5.645, 21.794], [9.719, 8.366, 21.607], [4.471, 5.968, 23.608], [6.147, 3.142, 19.489], [7.97, 9.78, 22.094], [6.222, 1.87, 23.179], [8.362, 4.355, 16.409], [2.716, 2.843, 19.547], [7.669, 6.936, 19.275], [9.295, 1.422, 18.703], [2.722, 1.871, 23.178], [4.44, 9.55, 20.004], [2.72, 5.647, 21.794], [0.267, 7.533, 12.702], [9.75, 9.382, 18.098], [7.899, 0.036, 18.108], [7.972, 0.721, 23.614], [9.723, 7.113, 23.188], [0.971, 8.408, 23.564], [6.223, 7.116, 23.19], [2.674, 6.689, 17.803], [7.966, 8.407, 23.566], [6.142, 9.499, 17.988], [6.18, 4.521, 18.013], [4.363, 8.002, 15.965], [8.152, 0.088, 16.153], [2.184, 7.456, 11.675], [9.868, 0.059, 15.317], [10.258, 0.022, 13.207], [2.434, 2.244, 16.274], [9.715, 9.029, 11.776], [2.736, 7.503, 14.929], [8.382, 8.377, 13.467], [5.736, 7.586, 14.464], [3.411, 9.155, 17.713], [2.552, 1.181, 18.24], [10.028, 3.776, 15.55], [0.642, 5.845, 15.842], [4.871, 9.807, 15.462], [5.792, 1.49, 14.333], [8.075, 6.915, 15.476], [2.642, 5.518, 14.872], [9.464, 2.089, 14.297], [10.052, 7.139, 14.641], [2.786, 4.014, 17.857], [1.584, 3.705, 14.997]]}, "run_times": ["melt and quench of 2 cells with the learned potential PET-MAD, 64 runs (167 atoms): 2,313 to 8,141 s each on 4 vCPUs (AMD EPYC, Intel Xeon).", "r²SCAN relaxation, 128 runs (167 atoms): 123 to 738 s each on 16 vCPUs (AMD EPYC, Intel Xeon).", "HSE06 single point, 4 runs (167 atoms): 659 to 696 s each on 16 vCPUs (AMD EPYC)."]}